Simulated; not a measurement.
{"formula": "Cd2SiO4", "space_group": "Fddd", "property": "the elastic constants, and the bulk, shear and Young's moduli", "method": {"name": "small strains, starting from the crystal as relaxed in optB88-vdW", "program": "VASP 6.6.1", "run_in": "optB88-vdW", "as_run": ["VASP strained the relaxed crystal, in optB88-vdW."], "by_quantity": ["bulk modulus: optB88-vdW, Hill's mean"], "in_general": "The cell is strained slightly along each independent direction, its atoms are relaxed, and the elastic constants are read from the stresses, in the ground state's own method and magnetic order. The moduli are Hill's means for a dense polycrystal at 0 K. They say how a perfect crystal gives at first, and nothing of when it yields or breaks. Our DFT code, VASP or ABINIT gives the forces and stresses, and our own scripts fit the constants to them. Outside our DFT code they also relax the atoms, and they correct VASP's stress for its cutoff."}, "notes": ["VASP strained the relaxed crystal, in optB88-vdW."], "values": {"bulk_modulus_in_GPa": 120, "shear_modulus_in_GPa": 41, "Young's_modulus_in_GPa": 111}, "structure": {"origin_choice": 2, "cell": {"a": 6.058, "b": 9.885, "c": 11.938}, "sites": [["Cd", "16f", 0.125, 0.4417, 0.125], ["Si", "8a", 0.125, 0.125, 0.125], ["O", "32h", 0.0302, 0.2705, 0.4491]], "relaxed_in": "optB88-vdW", "starting_structure": "a calculated one from the Materials Project"}, "notes_on_the_results": {"notes": ["Elastic constants in GPa (atoms relaxed under strains of about 1%, x along a and y in the plane of a and b): C₁₁ = 181, C₁₂ = 65.1, C₁₃ = 128, C₂₂ = 152, C₂₃ = 76.9, C₃₃ = 264, C₄₄ = 21.3, C₅₅ = 52.2, C₆₆ = 39.2.", "A polycrystal, by Hill's mean: bulk modulus 120 GPa, shear modulus 41.1 GPa, Young's modulus 111 GPa, Poisson's ratio 0.35."]}, "run_times": {"this_calculation": ["The learned potential PET-OMat, finite-difference Hessian to precondition DFT's relaxation, 7 runs (14 atoms): 10 to 12 s each on 4 vCPUs (AMD EPYC), summing to 75 s.", "VASP, optB88-vdW relaxation in a fixed cell for the elastic constants, 7 runs (14 atoms, 5×5×5 k-mesh): from 87 s (1 step) to 5.5 min (3 steps) on 16 vCPUs, summing to 28 min.", "Together these used 7.6 vCPU-hours."]}}